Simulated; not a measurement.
{"reaction": "HfCl3(NC4H8) → HfCl3 + NC4H8", "what": "Loss of NC4H8 from trichloro(pyrrolidino)hafnium as a radical, in the gas", "ligands": {"NC4H8": "pyrrolidino"}, "about": "Each species is calculated as one uncharged molecule in vacuum, in its lowest form found, whatever its form in a real solid, liquid or vapour. Molecules are chosen to fill series, and some have never been made.", "series": ["Loss of NC4H8 from MCl3(NC4H8) as a radical, in the gas", "Loss of X from HfCl3X as a radical, in the gas"], "method": {"program": "The DFT code, in Gaussian basis sets, with all electrons and scalar relativity (X2C).", "structures": "Shapes, conformers and spins were searched with the learned potential OrbMol-v2. The lowest few of each spin were then relaxed in PBE0-D3(BJ), which also gave the harmonic vibrations. That used x2c-TZVPPall on C and H, and the energies' basis on other atoms.", "energies": "Single points on those structures, each with a search for lower electronic states, in x2c-TZVPPall (quadruple zeta from K on) with added diffuse functions, and with no counterpoise correction. Open shells are unrestricted, and so is a singlet where that lowers it. Each species has the spin that is lowest in ωB97M-V, which is the main method. ωB97M(2) is a double hybrid. Its second-order term can fail badly for a partly filled d shell, above all in the first row.", "CCSD(T)": "On restricted Hartree–Fock orbitals, in x2c-TZVPPall, plus MP2's change on going to x2c-QZVPPall with added diffuse functions. Hf to Hg instead have cc-pwCVTZ-PP and cc-pwCVQZ-PP, with core potentials. The valence is correlated, with any shells just under it, and the rest is frozen. It isn't extrapolated to a complete basis.", "thermal_terms": "An ideal gas at 1 bar, of rigid rotors with PBE0-D3(BJ)'s unscaled harmonic vibrations. The entropy of modes under about 100 cm⁻¹ is damped by Grimme's formula. Only one conformer counts, so entropies and free energies of floppy molecules are rough. All the methods share these terms, and the spin–orbit shift.", "charges_and_bond_orders": "Intrinsic charges and spin populations come from the DFT code's own form of intrinsic atomic orbitals, and bond orders are Wiberg–Mayer indices in similar orbitals.", "spin_orbit_coupling": "Its shift is that of self-consistent two-component PBE0, in a triple-zeta basis with spin–orbit core potentials on heavy atoms. A light degenerate radical has its first-order lowering instead, and a free F, Cl or Br atom has its hydride's shift plus that lowering (an atom's from the DFT code's built-in PBE atom)."}, "check_against_measurements": "This reaction counts as unchecked, as the check had too few cases like it. On 30 measured transition metals' bond enthalpies (nearly all to F, Cl or methyl, and none of them to Zr or Hf), ωB97M-V is off by a mean of 18 kJ/mol (4.8%), and passes the marks that were set beforehand.", "check_of_the_search": "Of 139 random reactions that were searched again, with 2.5 times the effort and other random starts, 0 of 263 species and 2 of 32 saddles came out over 4 kJ/mol lower. The largest fall in a barrier was 41 kJ/mol (13%). The reaction enthalpies moved by a mean of 0.1 kJ/mol (0.04%). That leaves out 1 whose repeat hadn't ended.", "products_less_reactants": {"enthalpy_at_298_K_kJ_per_mol": {"ωB97M-V": 394.1, "PBE0-D3(BJ)": 383.1, "r²SCAN-D4": 374.6, "ωB97M(2)": 406.0, "CCSD(T)": 406.1}, "agreement": "The 5 values agree on its sign. They span 32 kJ/mol, or 8% of ωB97M-V's.", "its_parts_kJ_per_mol": {"ωB97M-V electronic energy": 406.0, "spin–orbit shift": -0.5, "PBE0-D3(BJ) zero-point energy": -10.6, "heating to 298 K": -0.7}, "PBE0-D3(BJ)_entropy_at_298_K_J_per_mol_K": 169, "ωB97M-V_Gibbs_energy_at_1_bar_kJ_per_mol": {"298 K": 344, "500 K": 307, "700 K": 270}, "D3(BJ)_dispersion's_part_of_PBE0's_value_kJ_per_mol": 17.5}, "the_broken_bond_in_PBE0-D3(BJ)": {"ligand": "NC4H8", "distances_Å": {"Hf–N": 1.965}, "bond_order": 1.13, "relaxed_force_constant_N_per_m": 379, "ligand's_intrinsic_charge_e": -0.19, "ligand's_Bader_charge_e": -0.47, "electronic_energy_to_part_the_unrelaxed_fragments_kJ_per_mol": 431, "their_relaxation_afterwards_kJ_per_mol": {"the rest": -21, "the ligand": -16}}, "ceilings_on_the_rate": {"method": "A rough ceiling, as no path was searched: the equilibrium constant, times the rate at which the two products would rejoin if every collision of hard spheres 5 Å across did so, and at most kT/h. A barrier to rejoining, a change of spin or the need to line up makes the real rate lower, perhaps by powers of ten. It's the forward rate alone, in the high-pressure limit, so a small molecule at a reactor's pressure can be far slower, and a surface far faster. The rates aren't checked against measurements, and an error of 10 kJ/mol changes one 8-fold at 300 °C. The methods share their entropies, whose error can be tenfold too, and isn't in the spread.", "200 °C": {"log10_of_the_rate_per_s": {"ωB97M-V": -24.7, "PBE0-D3(BJ)": -23.5, "r²SCAN-D4": -22.5, "ωB97M(2)": -26.0, "CCSD(T)": -26.0}, "spread_across_methods_in_powers_of_ten": 3.5, "in_ωB97M-V": {"set_by": "the products' parting", "ΔH_kJ_per_mol": 392, "log10_of_the_prefactor_of_exp(−ΔH/RT)_per_s": 18.6}}, "300 °C": {"log10_of_the_rate_per_s": {"ωB97M-V": -17.1, "PBE0-D3(BJ)": -16.1, "r²SCAN-D4": -15.3, "ωB97M(2)": -18.1, "CCSD(T)": -18.2}, "spread_across_methods_in_powers_of_ten": 2.9, "in_ωB97M-V": {"set_by": "the products' parting", "ΔH_kJ_per_mol": 391, "log10_of_the_prefactor_of_exp(−ΔH/RT)_per_s": 18.6}}, "400 °C": {"log10_of_the_rate_per_s": {"ωB97M-V": -11.7, "PBE0-D3(BJ)": -10.8, "r²SCAN-D4": -10.2, "ωB97M(2)": -12.6, "CCSD(T)": -12.6}, "spread_across_methods_in_powers_of_ten": 2.5, "in_ωB97M-V": {"set_by": "the products' parting", "ΔH_kJ_per_mol": 390, "log10_of_the_prefactor_of_exp(−ΔH/RT)_per_s": 18.5}}}, "species": [{"species": "HfCl3(NC4H8)", "name": "trichloro(pyrrolidino)hafnium", "formula": "C4H8Cl3HfN", "spin": "singlet", "starts_relaxed": {"by the learned potential": 16, "by DFT, until clearly higher": 2}, "in_PBE0-D3(BJ)": {"bonds_to_the_centre": [{"ligand": "Cl", "count": 2, "distances_Å": {"Hf–Cl": 2.324}, "bond_order": 1.04, "relaxed_force_constant_N_per_m": 241, "ligand's_intrinsic_charge_e": -0.34}, {"ligand": "Cl", "count": 1, "distances_Å": {"Hf–Cl": 2.335}, "bond_order": 0.98, "relaxed_force_constant_N_per_m": 233, "ligand's_intrinsic_charge_e": -0.37}, {"ligand": "NC4H8", "count": 1, "distances_Å": {"Hf–N": 1.965}, "bond_order": 1.13, "relaxed_force_constant_N_per_m": 379, "ligand's_intrinsic_charge_e": -0.19}], "angles_degrees": {"Cl–Hf–Cl": [109, 113, 114], "Cl–Hf–N": [106, 107]}, "centre's_charge_e": {"intrinsic": 1.27, "Bader": 2.42}, "dipole_moment_D": 3.6, "highest_filled_level_eV": -7.26, "orbital_gap_eV": 5.85, "zero_point_energy_kJ_per_mol": 321.6, "entropy_at_298_K_J_per_mol_K": 478, "strongest_harmonic_infrared_bands_[cm⁻¹,km/mol]": [[375, 69], [385, 80], [1021, 120], [1132, 50], [3010, 90]], "atoms_Å": "Hf 0.000 0.000 0.000; Cl 1.896 0.917 0.981; Cl -1.446 1.619 -0.859; Cl 0.471 -1.565 -1.665; C -2.261 -0.778 3.401; C -3.206 -1.082 2.222; C -2.279 -1.563 1.102; N -0.993 -0.943 1.410; C -0.854 -1.057 2.853; H -2.350 0.264 3.705; H -2.473 -1.393 4.275; H -3.732 -0.180 1.910; H -3.957 -1.834 2.466; H -2.635 -1.286 0.105; H -2.175 -2.655 1.119; H -0.540 -2.077 3.111; H -0.096 -0.372 3.233"}}, {"species": "HfCl3", "name": "hafnium trichloride", "formula": "Cl3Hf", "spin": "doublet", "⟨S²⟩_in_ωB97M-V": 0.751, "starts_relaxed": {"by the learned potential": 16, "by DFT, until clearly higher": 5}, "in_PBE0-D3(BJ)": {"bonds_to_the_centre": [{"ligand": "Cl", "count": 3, "distances_Å": {"Hf–Cl": 2.307}, "bond_order": 1.06, "relaxed_force_constant_N_per_m": 251, "ligand's_intrinsic_charge_e": -0.33}], "angles_degrees": {"Cl–Hf–Cl": [120]}, "centre's_charge_e": {"intrinsic": 1.0, "Bader": 1.93}, "centre's_intrinsic_spin_population": 1.05, "dipole_moment_D": 0.0, "highest_filled_level_eV": -6.13, "orbital_gap_eV": 3.63, "zero_point_energy_kJ_per_mol": 8.3, "entropy_at_298_K_J_per_mol_K": 347, "strongest_harmonic_infrared_bands_[cm⁻¹,km/mol]": [[393, 173]], "atoms_Å": "Hf 0.000 0.000 0.000; Cl 0.525 -2.243 0.124; Cl -2.089 0.659 -0.722; Cl 1.567 1.585 0.594"}}, {"species": "NC4H8", "name": "the neutral radical of the pyrrolidino ligand", "formula": "C4H8N", "smiles": "C1CC[N]C1", "spin": "doublet", "⟨S²⟩_in_ωB97M-V": 0.754}], "run_times": ["search over shapes, conformers and spins, with the learned potential OrbMol-v2, 3 runs (4 to 17 atoms): 13 to 70 s each on 4 vCPUs (AMD EPYC).", "PBE0-D3(BJ) relaxations and vibrations, in the DFT code (17 atoms): 712 s on 8 vCPUs (AMD EPYC).", "single points in four functionals, with PBE0's charges and bond orders, in the DFT code (17 atoms): 214 s on 8 vCPUs (AMD EPYC).", "PBE0-D3(BJ) relaxations and vibrations, in the DFT code, 2 runs (4 to 13 atoms): 39 to 500 s each on 4 vCPUs (AMD EPYC).", "single points in four functionals, with PBE0's charges and bond orders, in the DFT code, 2 runs (4 to 13 atoms): 62 to 69 s each on 4 vCPUs (AMD EPYC).", "PBE0 single points without and with spin–orbit coupling, in the DFT code (17 atoms): 30 s on 8 vCPUs (AMD EPYC).", "CCSD(T) in a triple-zeta basis, and MP2 in a quadruple-zeta one, in the DFT code (17 atoms): 635 s on 32 vCPUs (AMD EPYC).", "PBE0 single points without and with spin–orbit coupling, in the DFT code, 2 runs (4 to 13 atoms): 28 to 30 s each on 4 vCPUs (AMD EPYC).", "CCSD(T) in a triple-zeta basis, and MP2 in a quadruple-zeta one, in the DFT code (4 atoms): 118 s on 8 vCPUs (AMD EPYC).", "CCSD(T) in a triple-zeta basis, and MP2 in a quadruple-zeta one, in the DFT code (13 atoms): 80 s on 16 vCPUs (AMD EPYC).", "PBE0-D3(BJ) single points of the two unrelaxed fragments, in the DFT code (4 atoms): 24 s on 8 vCPUs (AMD EPYC)."]}